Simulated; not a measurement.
{"formula": "ZnSnP2", "space_group": "I-42d", "property": "the elastic constants, and the bulk, shear and Young's moduli, in HSE06", "method": {"name": "small strains in HSE06, starting from the crystal as relaxed in HSE06", "program": "dft", "run_in": "HSE06", "as_run": ["The DFT code strained the relaxed crystal in HSE06. Its stresses are corrected for a coarse k-mesh by runs of r²SCAN."], "in_general": "The crystal is relaxed in HSE06, with D3 dispersion if its ground state is in HSE06+D3 or has layers, chains or molecules, and strained slightly along each independent direction, in its magnetic order. Each cell's atoms are relaxed on a coarse k-mesh, and r²SCAN's change of stress on a fine one corrects for that, except in magnetic, correlated or nearly gapless insulators. The moduli are Hill's means at 0 K. The DFT code relaxes the crystal and each strained cell's atoms, and gives the stresses. Our own scripts combine them and fit the constants."}, "notes": ["The DFT code strained the relaxed crystal in HSE06. Its stresses are corrected for a coarse k-mesh by runs of r²SCAN."], "structure": {"cell": {"a": 5.67, "c": 11.339}, "sites": [["Zn", "4a", 0, 0, 0], ["Sn", "4b", 0, 0, 0.5], ["P", "8d", 0.2324, 0.25, 0.125]], "relaxed_in": "HSE06", "starting_structure": "a calculated one from the Materials Project"}, "values": {"bulk_modulus_in_HSE06_in_GPa": 73, "shear_modulus_in_HSE06_in_GPa": 43, "Young's_modulus_in_HSE06_in_GPa": 107}, "notes_on_the_results": {"notes": ["Elastic constants in GPa (atoms relaxed under strains of about 1%, x along a and y in the plane of a and b): C₁₁ = 110, C₁₂ = 52.8, C₁₃ = 53.5, C₃₃ = 114, C₄₄ = 55.8, C₆₆ = 55.1.", "A polycrystal, by Hill's mean: bulk modulus 72.6 GPa, shear modulus 42.8 GPa, Young's modulus 107 GPa, Poisson's ratio 0.25.", "Held at the hybrid's lattice and not its own, and with its atoms relaxed, r²SCAN gives a bulk modulus of 71.0 GPa and a shear modulus of 43.4 GPa."]}, "run_times": {"this_calculation": ["r²SCAN relaxation in a fixed cell for the elastic constants, 3 runs (8 atoms, 5×5×5 k-mesh): from 39 s (5 steps) to 41 s (3 steps) on 4 vCPUs, summing to 2.0 min.", "r²SCAN relaxation in a fixed cell for the elastic constants, 2 runs (8 atoms, 5×5×5 k-mesh, 5 steps): 20 to 27 s each on 16 vCPUs (AMD EPYC).", "HSE06 relaxation in a fixed cell for the elastic constants, 4 runs (8 atoms, 32 k-points): from 50 s (3 steps) to 1.7 min (2 steps) on 16 vCPUs, summing to 5.3 min.", "r²SCAN single point for the elastic constants, 8 runs (8 atoms): from 4 s (32 k-points) to 14 s (5×5×5 k-mesh) on 4 vCPUs, summing to 68 s.", "Together these used 1.8 vCPU-hours."]}}